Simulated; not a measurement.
{"formula": "Sn5(PO4)6", "space_group": "R-3", "property": "large polarons", "method": {"name": "r²SCAN, by Fröhlich's model and Feynman's solution of it, from the band masses, the Born charges and the vibrations at Γ", "program": "dft", "known_error": "In our tests on six simple semiconductors and halides, the electrons' coupling lay within 20% of the value that follows from measurements in five (listed by Devreese, arXiv:cond-mat/0004497) and was half of it in CuCl (whose measured phonon we took from memory), and holes, edges of d or f bands and compounds of Pb, Bi or Po weren't tested."}, "notes": ["The values leave out spin–orbit coupling.", "The remaining notes are on the crystal's structure and ground state.", "The gap in r²SCAN is typically 20 to 30% too narrow, by our tests."], "caution": "Some of these results are doubtful; see the notes after them.", "structure": {"cell": {"a": 8.372, "c": 23.196}, "sites": [["Sn", "3a", 0, 0, 0], ["Sn", "6c", 0, 0, 0.1482], ["Sn", "6c", 0, 0, 0.3499], ["P", "18f", 0.0015, 0.2896, 0.7487], ["O", "18f", 0.0082, 0.8012, 0.1935], ["O", "18f", 0.0318, 0.1978, 0.0884], ["O", "18f", 0.0825, 0.225, 0.3999], ["O", "18f", 0.0874, 0.2294, 0.7008]], "relaxed_in": "r²SCAN", "starting_structure": "a guess, made by putting other elements into another crystal's structure, and relaxing or resizing it with learned potentials"}, "values": {"electron_frohlich_coupling": null, "electron_polaron_binding_meV": null, "electron_polaron_mass_m_e": null, "hole_frohlich_coupling": null, "hole_polaron_binding_meV": null, "hole_polaron_mass_m_e": null, "mean_longitudinal_polar_phonon_meV": null}, "ground_state": {"method": "r²SCAN", "program": "dft", "energy_above_hull_meV_per_atom": 0, "magnetic_order": "none"}, "notes_on_the_results": {"notes": ["A vibration at Γ is imaginary, at 38i cm⁻¹, so the crystal would distort. That vibration's kinetic energy is 83% Sn and 13% O. The model can't be solved with that vibration. ε∞, which doesn't depend on the vibrations, is 2.93."]}, "run_times": {"this_property": ["r²SCAN DFPT Γ-point phonons, permittivity and Born charges with their ground state (35 atoms, 25 k-points, further k-points of its own for the field's response): 94 s on 16 vCPUs (Intel Xeon).", "r²SCAN single point with band energies, 2 runs (35 atoms, 25 k-points, bands at 77 k-points): 41 to 87 s each on 16 vCPUs (Intel Xeon).", "Together these used 59 vCPU-minutes."]}}